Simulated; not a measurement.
{"material": "Sn(100) on Pt₂Si(101) (ThH₂ structure)", "family": "metal films on ceramics with which they would react", "design": {"metal": "Sn(100)", "substrate": "Pt2Si(101)"}, "interface": "Sn(100) on Pt₂Si(101) (ThH₂ structure)", "metal_structure": "β-tin", "model": "A clean film on a clean face, at 0 K. It is strained to a common cell with at least six of its atoms to a layer, and never to a smaller one or a multiple of that, even where the two lattices match, so it usually meets the face at many different sites. The work of adhesion is the work to part them, or twice the metal's surface energy if that is less. The contact angle follows from it by the Young–Dupré equation.", "method": "r²SCAN+rVV10 with PAW at 450 eV, in the DFT code. The learned potential PET-MAD searched for the face's reconstruction and the film's placing, and DFT relaxed the lowest that it found, with the ceramic's lower half held and the film's outer layers rigid. There is no dipole correction. Each material's crystal and surface energy, and an insulator's band edges, were calculated once beforehand, and aren't among this design's timed runs.", "check_against_measurements": {"summary": "This method failed its check. On 45 pairs that would react, changes in the work of adhesion were 1.3 J/m² from those of liquid drops, mostly read at second hand, where 0.45 was allowed and predicting none gives 0.94. Under half of the large changes had the right sign. The drops' works were divided by 0.78, for temperature. A real drop lies on the products of its reaction, while this film lies on the unreacted crystal. The angle was not scored, and the height and any barrier are unchecked.", "properties": {}}, "work_of_adhesion_J_per_m2": 1.19, "work_to_part_J_per_m2": 1.93, "work_to_part_before_sides_relax_J_per_m2": 2.25, "work_to_part_by_PET_MAD_J_per_m2": 1.54, "given_back_as_sides_relax_J_per_m2": {"film": 0.12, "ceramic": 0.2}, "contact_angle_degrees": 0, "metal_surface_energy_J_per_m2": 0.59, "ceramic_surface_energy_mean_of_both_faces_J_per_m2": 1.71, "first_layer_above_highest_ceramic_atom_angstrom": 2.15, "first_layer_to_nearest_ceramic_atom": {"Sn–Pt": {"least_angstrom": 2.62, "mean_angstrom": 2.76, "film_atoms": 14, "film_atoms_near_the_least": 14, "near_means_within_angstrom": 0.35}, "Sn–Si": {"least_angstrom": 2.91, "mean_angstrom": 3.34, "film_atoms": 14, "film_atoms_near_the_least": 5, "near_means_within_angstrom": 0.35}}, "in_the_top_angstrom_of_a_cell_of_the_bare_face": "1 Pt and 1 Si", "area_angstrom2": 126.0, "film_principal_strains": [0.0285, -0.0542], "angle_as_laid_between_film_shortest_in_plane_bond_and_face_shortest_repeat_degrees": 61.1, "k_mesh": [3, 2, 1], "crystals": ["Pt₂Si is indexed in I4/mmm, with a = 3.935 Å, c = 5.933 Å, as DFT relaxed it. It started from the Crystallography Open Database's entry 1539010, which PET-MAD relaxed first."], "structure_relaxed_by_PET_MAD": {"cell_angstrom": [[-10.037, -3.444, 0.0], [6.491, -10.331, 0.0], [0.0, 0.0, 30.219]], "elements": ["Pt", "Pt", "Pt", "Pt", "Pt", "Pt", "Pt", "Pt", "Pt", "Si", "Si", "Si", "Si", "Si", "Si", "Si", "Si", "Si", "Pt", "Pt", "Pt", "Pt", "Pt", "Pt", "Pt", "Pt", "Pt", "Pt", "Pt", "Pt", "Pt", "Pt", "Pt", "Pt", "Pt", "Pt", "Si", "Si", "Si", "Si", "Si", "Si", "Si", "Si", "Si", "Pt", "Pt", "Pt", "Pt", "Pt", "Pt", "Pt", "Pt", "Pt", "Pt", "Pt", "Pt", "Pt", "Pt", "Pt", "Pt", "Pt", "Pt", "Si", "Si", "Si", "Si", "Si", "Si", "Si", "Si", "Si", "Pt", "Pt", "Pt", "Pt", "Pt", "Pt", "Pt", "Pt", "Pt", "Sn", "Sn", "Sn", "Sn", "Sn", "Sn", "Sn", "Sn", "Sn", "Sn", "Sn", "Sn", "Sn", "Sn", "Sn", "Sn", "Sn", "Sn", "Sn", "Sn", "Sn", "Sn", "Sn", "Sn", "Sn", "Sn", "Sn", "Sn", "Sn", "Sn", "Sn", "Sn", "Sn", "Sn", "Sn", "Sn", "Sn", "Sn", "Sn", "Sn", "Sn", "Sn", "Sn", "Sn", "Sn", "Sn", "Sn", "Sn", "Sn", "Sn", "Sn", "Sn", "Sn", "Sn", "Sn", "Sn"], "positions_angstrom": [[1.759, -7.718, 5.5], [-2.308, -7.718, 5.5], [-6.375, -7.718, 5.5], [-0.405, -4.274, 5.5], [-4.472, -4.274, 5.5], [-8.539, -4.274, 5.5], [3.923, -11.161, 5.5], [-0.144, -11.161, 5.5], [-4.211, -11.161, 5.5], [-0.244, -8.858, 6.004], [-4.311, -8.858, 6.004], [1.659, -5.414, 6.004], [-2.408, -5.414, 6.004], [-6.475, -5.414, 6.004], [-0.505, -1.97, 6.004], [-4.572, -1.97, 6.004], [-2.147, -12.301, 6.004], [3.823, -8.858, 6.004], [1.857, -10.019, 6.941], [-2.21, -10.019, 6.941], [3.76, -6.575, 6.941], [-0.307, -6.575, 6.941], [-4.374, -6.575, 6.941], [1.596, -3.131, 6.941], [-2.471, -3.131, 6.941], [-6.538, -3.131, 6.941], [5.924, -10.019, 6.941], [-0.176, -8.895, 8.523], [-4.243, -8.895, 8.523], [1.727, -5.451, 8.523], [-2.34, -5.451, 8.523], [-6.407, -5.451, 8.523], [-0.437, -2.007, 8.523], [-4.504, -2.007, 8.523], [-2.08, -12.338, 8.523], [3.891, -8.895, 8.523], [1.903, -10.043, 9.353], [-2.164, -10.043, 9.353], [3.806, -6.599, 9.353], [-0.26, -6.599, 9.353], [-4.328, -6.599, 9.353], [1.643, -3.156, 9.353], [-2.424, -3.156, 9.353], [-6.491, -3.156, 9.353], [5.97, -10.043, 9.353], [1.801, -7.741, 10.196], [-2.272, -7.743, 10.176], [-6.336, -7.714, 10.176], [-0.371, -4.296, 10.177], [-4.427, -4.302, 10.183], [-8.492, -4.297, 10.159], [-2.518, -0.854, 10.203], [-0.113, -11.2, 10.165], [-4.173, -11.169, 10.195], [1.854, -10.09, 11.793], [-2.164, -10.048, 11.824], [3.796, -6.52, 11.799], [-0.273, -6.604, 11.815], [-4.336, -6.592, 11.844], [1.622, -3.15, 11.8], [-2.435, -3.166, 11.835], [-6.5, -3.177, 11.81], [6.025, -10.028, 11.797], [1.792, -7.757, 12.689], [-2.278, -7.744, 12.621], [-6.377, -7.731, 12.672], [-0.372, -4.285, 12.639], [-4.434, -4.33, 12.657], [-8.523, -4.273, 12.624], [-2.508, -0.884, 12.705], [-0.084, -11.191, 12.644], [-4.151, -11.117, 12.704], [-0.242, -8.888, 13.497], [-4.283, -8.806, 13.552], [1.67, -5.466, 13.485], [-2.312, -5.443, 13.557], [-6.49, -5.434, 13.531], [-0.415, -2.01, 13.48], [-4.53, -2.049, 13.506], [-2.068, -12.309, 13.539], [3.888, -8.885, 13.134], [-2.049, -16.367, 15.468], [-3.883, -18.828, 15.55], [0.187, -22.7, 15.754], [-5.942, -21.286, 15.484], [-8.309, -14.576, 15.877], [-7.83, -23.915, 15.903], [-10.187, -17.097, 15.334], [-5.247, -15.438, 15.836], [-7.078, -17.78, 15.576], [-2.725, -21.705, 15.809], [-8.839, -20.484, 15.629], [-4.784, -24.284, 15.555], [-0.621, -19.441, 15.854], [-6.846, -26.912, 15.814], [-3.295, -13.219, 18.846], [-5.19, -15.726, 18.831], [-1.074, -19.658, 18.823], [-7.197, -18.153, 18.78], [-3.004, -22.161, 18.814], [-9.148, -20.588, 18.794], [-4.919, -24.561, 18.81], [-1.938, -16.028, 18.729], [-3.882, -18.505, 18.79], [0.336, -22.431, 18.795], [-5.805, -20.938, 18.814], [-1.561, -24.945, 18.851], [-7.747, -23.336, 18.825], [-10.052, -17.033, 18.779], [-2.296, -16.545, 21.785], [-4.237, -19.005, 21.785], [-0.021, -22.941, 21.785], [-6.177, -21.465, 21.785], [-8.452, -15.069, 21.785], [-8.118, -23.924, 21.785], [-10.393, -17.529, 21.785], [-4.889, -15.192, 21.785], [-6.83, -17.652, 21.785], [-2.614, -21.588, 21.785], [-8.77, -20.112, 21.785], [-4.554, -24.048, 21.785], [-0.674, -19.128, 21.785], [-6.495, -26.507, 21.785], [-3.434, -13.348, 24.719], [-5.374, -15.807, 24.719], [-1.158, -19.743, 24.719], [-7.315, -18.267, 24.719], [-3.099, -22.203, 24.719], [-9.255, -20.727, 24.719], [-5.04, -24.662, 24.719], [-1.811, -15.93, 24.719], [-3.752, -18.39, 24.719], [0.464, -22.326, 24.719], [-5.692, -20.85, 24.719], [-1.476, -24.785, 24.719], [-7.633, -23.31, 24.719], [-9.908, -16.914, 24.719]]}, "structure_relaxed_by_DFT": {"cell_angstrom": [[-10.037, -3.444, 0.0], [6.491, -10.331, 0.0], [0.0, 0.0, 30.219]], "elements": ["Pt", "Pt", "Pt", "Pt", "Pt", "Pt", "Pt", "Pt", "Pt", "Si", "Si", "Si", "Si", "Si", "Si", "Si", "Si", "Si", "Pt", "Pt", "Pt", "Pt", "Pt", "Pt", "Pt", "Pt", "Pt", "Pt", "Pt", "Pt", "Pt", "Pt", "Pt", "Pt", "Pt", "Pt", "Si", "Si", "Si", "Si", "Si", "Si", "Si", "Si", "Si", "Pt", "Pt", "Pt", "Pt", "Pt", "Pt", "Pt", "Pt", "Pt", "Pt", "Pt", "Pt", "Pt", "Pt", "Pt", "Pt", "Pt", "Pt", "Si", "Si", "Si", "Si", "Si", "Si", "Si", "Si", "Si", "Pt", "Pt", "Pt", "Pt", "Pt", "Pt", "Pt", "Pt", "Pt", "Sn", "Sn", "Sn", "Sn", "Sn", "Sn", "Sn", "Sn", "Sn", "Sn", "Sn", "Sn", "Sn", "Sn", "Sn", "Sn", "Sn", "Sn", "Sn", "Sn", "Sn", "Sn", "Sn", "Sn", "Sn", "Sn", "Sn", "Sn", "Sn", "Sn", "Sn", "Sn", "Sn", "Sn", "Sn", "Sn", "Sn", "Sn", "Sn", "Sn", "Sn", "Sn", "Sn", "Sn", "Sn", "Sn", "Sn", "Sn", "Sn", "Sn", "Sn", "Sn", "Sn", "Sn", "Sn", "Sn"], "positions_angstrom": [[1.759, -7.718, 5.5], [-2.308, -7.718, 5.5], [-6.375, -7.718, 5.5], [-0.405, -4.274, 5.5], [-4.472, -4.274, 5.5], [-8.539, -4.274, 5.5], [3.923, -11.161, 5.5], [-0.144, -11.161, 5.5], [-4.211, -11.161, 5.5], [-0.244, -8.858, 6.004], [-4.311, -8.858, 6.004], [1.659, -5.414, 6.004], [-2.408, -5.414, 6.004], [-6.475, -5.414, 6.004], [-0.505, -1.97, 6.004], [-4.572, -1.97, 6.004], [-2.147, -12.301, 6.004], [3.823, -8.858, 6.004], [1.857, -10.019, 6.941], [-2.21, -10.019, 6.941], [3.76, -6.575, 6.941], [-0.307, -6.575, 6.941], [-4.374, -6.575, 6.941], [1.596, -3.131, 6.941], [-2.471, -3.131, 6.941], [-6.538, -3.131, 6.941], [5.924, -10.019, 6.941], [-0.176, -8.895, 8.523], [-4.243, -8.895, 8.523], [1.727, -5.451, 8.523], [-2.34, -5.451, 8.523], [-6.407, -5.451, 8.523], [-0.437, -2.007, 8.523], [-4.504, -2.007, 8.523], [-2.08, -12.338, 8.523], [3.891, -8.895, 8.523], [1.903, -10.043, 9.353], [-2.164, -10.043, 9.353], [3.806, -6.599, 9.353], [-0.26, -6.599, 9.353], [-4.328, -6.599, 9.353], [1.643, -3.156, 9.353], [-2.424, -3.156, 9.353], [-6.491, -3.156, 9.353], [5.97, -10.043, 9.353], [1.8, -7.746, 10.184], [-2.269, -7.747, 10.167], [-6.327, -7.72, 10.166], [-0.365, -4.302, 10.168], [-4.426, -4.305, 10.172], [-8.485, -4.304, 10.148], [-2.512, -0.863, 10.19], [-0.108, -11.204, 10.151], [-4.165, -11.18, 10.183], [1.869, -10.098, 11.762], [-2.152, -10.065, 11.795], [3.802, -6.551, 11.759], [-0.272, -6.62, 11.794], [-4.329, -6.589, 11.82], [1.642, -3.158, 11.784], [-2.424, -3.177, 11.808], [-6.499, -3.186, 11.791], [6.03, -10.04, 11.773], [1.805, -7.793, 12.677], [-2.27, -7.753, 12.622], [-6.348, -7.744, 12.667], [-0.346, -4.304, 12.63], [-4.422, -4.341, 12.654], [-8.505, -4.292, 12.615], [-2.502, -0.892, 12.684], [-0.081, -11.202, 12.628], [-4.139, -11.147, 12.692], [-0.242, -8.905, 13.445], [-4.269, -8.849, 13.43], [1.71, -5.493, 13.381], [-2.296, -5.442, 13.502], [-6.483, -5.445, 13.502], [-0.409, -2.026, 13.416], [-4.53, -2.044, 13.421], [-2.049, -12.339, 13.499], [3.903, -8.902, 13.128], [-2.078, -16.313, 15.477], [-3.823, -18.846, 15.536], [0.184, -22.621, 15.746], [-5.991, -21.241, 15.513], [-8.261, -14.549, 15.808], [-7.727, -23.878, 15.828], [-10.148, -17.097, 15.342], [-5.282, -15.456, 15.782], [-7.061, -17.813, 15.574], [-2.76, -21.667, 15.772], [-8.872, -20.446, 15.684], [-4.738, -24.295, 15.546], [-0.568, -19.442, 15.761], [-6.866, -26.956, 15.764], [-3.254, -13.149, 18.725], [-5.117, -15.691, 18.705], [-1.08, -19.637, 18.685], [-7.166, -18.127, 18.644], [-2.98, -22.176, 18.69], [-9.152, -20.55, 18.68], [-4.902, -24.529, 18.681], [-1.935, -16.012, 18.619], [-3.886, -18.511, 18.655], [0.343, -22.431, 18.691], [-5.792, -20.939, 18.667], [-1.533, -24.988, 18.736], [-7.763, -23.323, 18.706], [-10.043, -17.04, 18.636], [-2.299, -16.545, 21.682], [-4.239, -19.005, 21.682], [-0.024, -22.941, 21.682], [-6.18, -21.465, 21.682], [-8.455, -15.07, 21.682], [-8.12, -23.925, 21.682], [-10.396, -17.529, 21.682], [-4.892, -15.192, 21.682], [-6.832, -17.652, 21.682], [-2.617, -21.588, 21.682], [-8.773, -20.112, 21.682], [-4.557, -24.048, 21.682], [-0.676, -19.128, 21.682], [-6.498, -26.507, 21.682], [-3.437, -13.348, 24.616], [-5.377, -15.807, 24.616], [-1.161, -19.743, 24.616], [-7.318, -18.267, 24.616], [-3.102, -22.203, 24.616], [-9.258, -20.727, 24.616], [-5.042, -24.662, 24.616], [-1.814, -15.93, 24.616], [-3.754, -18.39, 24.616], [0.462, -22.326, 24.616], [-5.695, -20.85, 24.616], [-1.479, -24.785, 24.616], [-7.635, -23.31, 24.616], [-9.911, -16.914, 24.616]]}, "work_of_adhesion_is_capped": "The calculated work to part is larger than the metal's own work of cohesion, so the work of adhesion is the latter. The work to part is the interface's, and a margin of under about 0.1 J/m² doesn't settle which would break first.", "notes_on_the_results": {"warnings": ["The ceramic's top, from which the height is taken, is at its highest Pt, and 0.30 Å above the bare face's. Of the atoms in its outer 1 Å, 8 of 9 Pt have risen by 0.18 to 0.30 Å. The rest have kept their heights within 0.1 Å.", "By PET-MAD's energies of known phases, these two would react, by 0.09 eV an atom. This is their contact before any new phase has grown."]}, "run_times": ["search of a film's placings with PET-MAD (137 atoms): 72 s on 16 vCPUs (AMD EPYC).", "r²SCAN+rVV10 relaxation of a slab, 5 runs (56 to 137 atoms): 37 to 464 s each on 16 vCPUs (AMD EPYC, Intel Xeon)."]}